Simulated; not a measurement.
{"formula": "TiTa4Nb", "space_group": "P-3m1", "property": "Bader charges", "method": {"name": "r²SCAN, with Bader's analysis of the density", "program": "our DFT code", "known_error": "In our tests on over 100 crystals, our DFT code's and VASP's mean charges of an element differed by 0.01 e in the median, and by about 0.3 e at most, in perchlorates, where our DFT code's match a calculation with all the electrons."}, "notes": ["A Bader charge is not an oxidation state: in a salt it's usually smaller, and in an alloy it also counts how the atoms share the space.", "Our own script averages the atoms' charges, and gives any maximum of the density on a bond between two like atoms of a non-metal or metalloid to those atoms.", "Electrons between the atoms, as in an electride, count as an atom's unless the density has a maximum there.", "The values leave out spin–orbit coupling."], "caution": "The crystal's structure or ground state is in some doubt; see the notes after the results.", "structure": {"cell": {"a": 4.646, "c": 5.739}, "sites": [["Ti", "1a", 0, 0, 0], ["Ta", "2d", "1/3", "2/3", 0.158], ["Ta", "2d", "1/3", "2/3", 0.6661], ["Nb", "1b", 0, 0, 0.5]], "relaxed_in": "r²SCAN", "starting_structure": "a calculated one from the Alexandria database"}, "values": {"mean_charges_e": {"Ti": 1.02, "Ta": -0.26, "Nb": 0.03}, "mean_basin_volumes_Å3": {"Ti": 11.2, "Ta": 19.5, "Nb": 17.9}}, "ground_state": {"method": "r²SCAN", "program": "our DFT code", "energy_above_hull_meV_per_atom": 40, "magnetic_order": "ferromagnetic", "kind_of_order_is_decided_in_this_method": false}, "notes_on_the_results": {"notes": ["The remaining notes are on the crystal's structure and ground state.", "The magnetic order is undecided, since the lowest states are too close to rank with confidence. DFT often gives a metal weak moments that the real one lacks, so this one's may not be real."]}, "run_times": {"this_property": ["Our DFT code, r²SCAN single point with Bader charges (6 atoms, 1,080 k-points, spin-polarised): 94 s on 4 vCPUs (AMD EPYC)."]}}